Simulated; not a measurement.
{"formula": "Sn3SeS2", "space_group": "C2/c", "property": "plasma frequency and Fermi velocity", "method": {"name": "r²SCAN+rVV10", "program": "The DFT code and BoltzTraP2 26.3.1", "known_error": "In our tests on 28 metals, its plasma frequencies missed the measured ones by 13% in the median and were mostly too high, most of all in the magnets Fe and FeSn, at 1.7 and 2.6 times the measured."}, "notes": ["The remaining notes are on the crystal's structure and ground state.", "The ground state's two gaps alone don't show whether spin–orbit coupling has inverted the bands."], "caution": "Some of these results are doubtful; see the notes after them.", "values": {"plasma_frequency_eV": null, "rms_fermi_velocity_1e5_m_per_s": null, "resistivity_times_mean_free_path_1e-16_ohm_m2": null}, "structure": {"cell": {"a": 7.134, "b": 12.463, "c": 7.166, "beta": 109.67}, "sites": [["Sn", "4c", 0.25, 0.25, 0], ["Sn", "8f", 0.2418, 0.0867, 0.5052], ["Se", "4e", 0, 0.5796, 0.25], ["S", "4e", 0, 0.2571, 0.25], ["S", "4e", 0, 0.9134, 0.25]], "relaxed_in": "r²SCAN+rVV10", "starting_structure": "a calculated one from the Alexandria database"}, "ground_state": {"method": "r²SCAN+rVV10", "program": "dft", "energy_above_hull_meV_per_atom": 80, "magnetic_order": "none"}, "notes_on_the_results": {"notes": ["The sums over the Fermi surface are at 300 K, without spin–orbit coupling. The plasma frequency is Drude's, unscreened. All electrons are taken to have one mean free path λ, which isn't calculated. Correlations that make electrons heavier are left out. The figures below failed a check, so they are only a guide, and aren't given as values.", "The plasma frequency is 0.50 eV at 2° from a, 0.49 along b and 0.45 at 2° from the normal to the ab plane, with a root mean square of 0.48. The root-mean-square velocity is 4.81 × 10⁵ m/s. On their own k-mesh, these sums have 0.010 states per eV and atom at the Fermi level.", "The resistivity times λ is 1200 × 10⁻¹⁶ Ω m² at 3° from the normal to the ab plane and 1100 across that direction, with a harmonic mean of 1100. A product of over 999 isn't given as a value, since it is only rough, and the k-mesh's noise can make it far too low.", "With under 0.02 states per eV and atom at the Fermi level the sums are unsure, since the k-meshes may miss or misjudge such small pockets of carriers. The valence and conduction bands overlap by next to nothing, if at all, so the number of carriers depends strongly on the temperature.", "These figures aren't settled: between the two densest k-meshes that were used, the lowest, the middle and the highest plasma frequency differ by 0.04, 0.07 and 0.04 eV, and their root mean square by 10%.", "These figures fail our check of the slopes at some points, where the interpolated ones are about 17% too shallow.", "The remaining notes are on the crystal's structure and ground state.", "The ground state's bands, in r²SCAN+rVV10, touch or overlap only slightly, and that functional can close a real gap."]}, "run_times": {"this_property": ["r²SCAN+rVV10 single point with band energies, 18 runs (12 atoms, 100 k-points): from 11 s (bands at 88 k-points) to 84 s (bands at 2,002 k-points) on 16 vCPUs (AMD EPYC), summing to 13 min.", "BoltzTraP2, band interpolation and Boltzmann transport, 4 runs (12 atoms, 2 bands): from 3 s (88 irreducible k-points) to 10 s (1,550 irreducible k-points) on 4 vCPUs (Intel Xeon), summing to 21 s.", "BoltzTraP2, band interpolation and Boltzmann transport, 2 runs (12 atoms, 2 bands): 38 s (4,319 irreducible k-points) and 5.1 min (12,014 irreducible k-points) on 32 vCPUs.", "Together these used 6.6 vCPU-hours."]}}